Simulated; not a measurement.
{"formula": "NbMn12", "space_group": "I-4m2", "property": "relaxed structure and formation energy", "method": {"name": "r²SCAN", "program": "dft", "known_error": "On magnetic metals in our tests, it missed measured formation enthalpies by 0.08 eV per atom and volumes by 2% on average. Its competing phases and elements may have used any of our builds. Put on one zero, their energies agreed within 0.13 meV per atom in nine of ten, but about one magnetic run in fifty ended in another state."}, "notes": ["A learned potential took the relaxation's first steps, and DFT finished it. No distortion of lower symmetry was looked for, except any that an order of spins or orbitals brings, so the crystal may be unstable against one.", "The hull is built from a list of measured and predicted phases of these elements, in the same method. Most of those were relaxed by a learned potential and then loosely by DFT, which in a few left the potential's cell as it was.", "In our tests the cohesive energies of 22 transition metals missed by 0.4 eV per atom on average, and a compound carries its elements' errors in proportion.", "The states at the Fermi level are averaged over about 0.1 eV.", "A label such as Mn1 counts that element's sites, in the structure's order.", "The formation energy is relative to bcc Nb and antiferromagnetic δ-Mn (lower in r²SCAN than its usual form).", "A non-collinear magnetic order, of which none was calculated, may be lower.", "r²SCAN can give a metal moments that are too large, or that the real one lacks, and can choose the wrong order.", "r²SCAN's large moments on Mn made several metals' volumes over 5% too large in our tests."], "structure": {"cell": {"a": 8.752, "c": 4.977}, "sites": [["Nb", "2a", 0, 0, 0], ["Mn", "8h", 0.2475, 0.7475, 0.25], ["Mn", "8i", 0.2121, 0, 0.5287], ["Mn", "8i", 0.346, 0, 0.036]], "relaxed_in": "r²SCAN", "before_relaxation": {"source": "a calculated one from the Open Quantum Materials Database", "space_group": "I4/mmm", "cell": {"a": 8.091, "c": 4.494}, "sites": [["Nb", "2a", 0, 0, 0], ["Mn", "8f", 0.25, 0.25, 0.25], ["Mn", "8i", 0.3619, 0, 0], ["Mn", "8j", 0.2851, 0.5, 0]]}}, "values": {"formation_energy_eV_per_atom": 0.098, "energy_above_hull_meV_per_atom": 107, "cohesive_energy_eV_per_atom": 3.38, "band_gap_eV": 0.0, "states_at_fermi_level_per_eV_per_atom": 0.38, "unenhanced_sommerfeld_coefficient_mJ_per_K2_per_mol_of_atoms": 0.89, "density_g_per_cm3": 6.55, "volume_Å3_per_atom": 14.66, "magnetic_order": "antiferromagnetic", "kind_of_order_is_decided_in_this_method": true, "net_moment_μB_per_formula_unit": 0.0, "dimensions_of_bonding": 3, "is_polar": false, "nearest_neighbours_Å": {"Mn–Mn": 2.46, "Nb–Mn": 2.99}, "neighbours": {"Nb": "20 Mn at 2.99 to 3.34 Å", "Mn1": "10 Mn at 2.46 to 2.72 Å and 2 Nb at 3.34 Å [distorted icosahedron]", "Mn2": "10 Mn at 2.46 to 2.88 Å and 2 Nb at 2.99 and 3.22 Å [distorted icosahedron]", "Mn3": "11 Mn at 2.60 to 2.88 Å and 1 Nb at 3.03 Å"}, "lowest_mixture_of_other_formulas": [{"formula": "Mn", "share_of_atoms": 0.769}, {"formula": "NbMn2", "space_group": "Ama2", "share_of_atoms": 0.231, "formation_energy_eV_per_atom": -0.037}], "energy_above_that_mixture_meV_per_atom": 107}, "notes_on_the_results": {"notes": ["The crystal's relaxation began in space group I4/mmm with 13 atoms in the primitive cell, and didn't keep that symmetry.", "No other structure of this formula was found to lie lower."]}, "run_times": {"relaxation_and_ground_state": ["The learned potential PET-OMat, first guess at the structure, which DFT may not use (13 atoms): 7 s on 4 vCPUs (Intel Xeon).", "r²SCAN single point, 4 runs (13 atoms, spin-polarised): from 60 s (256 k-points, light settings) to 8.3 min (81 k-points) on 4 vCPUs (AMD EPYC), summing to 12 min.", "r²SCAN single point (13 atoms, 320 k-points, spin-polarised, light settings): 4.7 min on 16 vCPUs (AMD EPYC).", "r²SCAN relaxation, 14 runs (spin-polarised): from 17 s (13 atoms, 160 k-points, 4 steps) to 2.3 min (13 atoms, 256 k-points, 11 steps) on 16 vCPUs, summing to 12 min.", "r²SCAN single point, 13 runs (13 atoms, spin-polarised, light settings): from 22 s (256 k-points) to 49 s (320 k-points) on 4 vCPUs (AMD EPYC), summing to 6.6 min.", "r²SCAN single point, 57 runs (spin-polarised): from 14 s to 2.0 min (both of those: 13 atoms, 320 k-points, light settings) on 16 vCPUs, summing to 29 min.", "r²SCAN single point, with its SCF unconverged (13 atoms, 320 k-points, spin-polarised, light settings): 2.8 min on 4 vCPUs (AMD EPYC).", "r²SCAN single point with band energies (26 atoms, 324 k-points, bands at 74 k-points, spin-polarised): 1.7 min on 16 vCPUs (AMD EPYC).", "Together these used 14 vCPU-hours."]}}